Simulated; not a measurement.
{"formula": "Ho2SbO2", "space_group": "I4/mmm", "property": "relaxed structure and formation energy", "method": {"name": "r²SCAN", "program": "our DFT code", "known_error": "On compounds of trivalent lanthanides with 4f in the core in our tests, it missed measured volumes by 1.5% and five formation enthalpies by 0.1 eV per atom on average. Its competing phases and elements may have used one too. Put on one zero, their energies agreed within 0.13 meV per atom in nine of ten, but about one magnetic run in fifty ended in another state."}, "notes": ["A learned potential took the relaxation's first steps, and DFT finished it. No distortion of lower symmetry was looked for, except any that an order of spins or orbitals brings, so the crystal may be unstable against one.", "The values with spin–orbit coupling rest on a further run, with no atom moved. All the others leave it out. The coupling's change in the states at the Fermi level is from a coarse mesh of k-points, which in our tests left it up to 0.06 per eV per atom off.", "The hull is built from a list of measured and predicted phases of these elements, in the same method. Most of those were relaxed by a learned potential and then loosely by DFT, which in a few left the potential's cell as it was.", "The states at the Fermi level are averaged over about 0.1 eV.", "The relaxed crystal is itself among the listed phases, one from the Materials Project.", "Ho is calculated as trivalent, with its 4f electrons held in the core, so their moment and levels are left out. Its PAW file is pslibrary's, regenerated with an added f projector that was set by agreement with VASP.", "Its values with spin–orbit coupling are our DFT code's without it, plus the changes that VASP finds in r²SCAN, since our DFT code can't add it with our PAW files that hold 4f electrons in the core."], "values": {"formation_energy_eV_per_atom": -3.022, "energy_above_hull_meV_per_atom": 0, "band_gap_eV": 0.0, "states_at_fermi_level_per_eV_per_atom": 0.12, "unenhanced_sommerfeld_coefficient_mJ_per_K2_per_mol_of_atoms": 0.29, "density_g_per_cm3": 8.38, "volume_Å3_per_atom": 19.17, "magnetic_order_without_4f_moments": "none", "formation_energy_with_spin_orbit_eV_per_atom": -3.015, "band_gap_with_spin_orbit_eV": 0.0, "states_at_fermi_level_with_spin_orbit_per_eV_per_atom": 0.12, "dimensions_of_bonding": 3, "is_polar": false, "nearest_neighbours_Å": {"Ho–O": 2.2, "Ho–Sb": 3.48}, "neighbours": {"Ho": "4 O at 2.20 Å, 4 Sb at 3.48 Å and 4 Ho at 3.48 Å", "Sb": "8 Ho at 3.48 Å", "O": "4 Ho at 2.20 Å"}, "shortest_distances_of_other_pairs_Å": {"Sb–Sb": 3.81}, "lowest_mixture_of_other_formulas": [{"formula": "Ho2O3", "space_group": "Ia-3", "share_of_atoms": 0.667, "formation_energy_eV_per_atom": -3.938, "structure_is_from": "the Materials Project"}, {"formula": "HoSb", "space_group": "Fm-3m", "share_of_atoms": 0.267, "formation_energy_eV_per_atom": -1.355, "structure_is_from": "the Materials Project"}, {"formula": "Sb", "share_of_atoms": 0.067}], "energy_above_that_mixture_meV_per_atom": -36}, "structure": {"cell": {"a": 3.81, "c": 13.201}, "sites": [["Ho", "4e", 0, 0, 0.3337], ["Sb", "2a", 0, 0, 0], ["O", "4d", 0, 0.5, 0.25]], "relaxed_in": "r²SCAN", "before_relaxation": {"source": "a calculated one from the Materials Project", "space_group": "I4/mmm", "cell": {"a": 3.811, "c": 13.199}, "sites": [["Ho", "4e", 0, 0, 0.3336], ["Sb", "2a", 0, 0, 0], ["O", "4d", 0, 0.5, 0.25]]}}, "notes_on_the_results": {"notes": ["The formation energy is relative to hcp Ho (with weak ferromagnetic 5d moments in r²SCAN; another order or stacking of that metal may lie slightly lower), rhombohedral Sb and O₂ molecules.", "No other structure of this formula was found to lie lower.", "Formation energies here have false steps from one lanthanide to the next. In our tests against measurement, and relative to La₂O₃, the sesquioxides in plain r²SCAN are bound too weakly by 0.4 eV for each Pr, 0.25 for Nd and 0.1 for Sm, and too strongly for Tb to Tm. The steps are smaller in alloys. The energy above the hull mostly cancels these steps. These calculations overstate the lanthanides' contraction. In our r²SCAN tests against measured cells, insulators' volumes were typically 2% too large with Pr or Nd and 1 to 2% too small with Dy to Tm, against 0.5% too large with Y, La or Lu.", "No lower state came from starting with parallel spins.", "In r²SCAN the crystal came out without moments, but a metal with much Ho can have a lower state with weak 5d moments, as the element has. Its formation energy, and any height above the hull, would then be slightly too high."]}, "run_times": {"relaxation_and_ground_state": ["Our DFT code, r²SCAN single point, 5 runs (5 atoms): from 6 s (100 k-points, spin-polarised) to 10 s (972 k-points) on 4 vCPUs (AMD EPYC), summing to 36 s.", "Our DFT code, r²SCAN relaxation (5 atoms, 400 k-points, 5 steps): 10 s on 4 vCPUs (AMD EPYC).", "Our DFT code, r²SCAN single point with band energies (5 atoms, 512 k-points, bands at 210 k-points): 11 s on 4 vCPUs (AMD EPYC)."]}}